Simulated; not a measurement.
{"formula": "Y6Rh2Bi", "space_group": "Immm", "property": "magnetic ground state among collinear orders", "method": {"name": "r²SCAN", "program": "dft", "known_error": "On metals with no moment on V to Ni or in an f shell in our tests, it told rightly whether a magnet has a net moment or is an antiferromagnet in 4 of 7, gave moments to 7 of 18 that have no magnetic order, and made weak magnets' moments several times too large. Its competing phases and elements may have used any of our builds. Put on one zero, their energies agreed within 0.13 meV per atom in nine of ten, but about one magnetic run in fifty ended in another state."}, "notes": ["The moments are spins alone, and a site's is that within a sphere whose radius is about 0.4 of its atom's shortest bond.", "A label such as Y1 counts that element's sites, in the structure's order.", "The values with spin–orbit coupling rest on a further run, with no atom moved and the spins started along c. All the others leave it out.", "This is the lowest state found from eight collinear starts."], "caution": "Some of these results are doubtful; see the notes after them.", "structure": {"cell": {"a": 9.46, "b": 9.827, "c": 10.438}, "sites": [["Y", "8l", 0, 0.2923, 0.231], ["Y", "8m", 0.188, 0, 0.1693], ["Y", "8n", 0.2952, 0.3203, 0], ["Rh", "4g", 0, 0.1622, 0], ["Rh", "4i", 0, 0, 0.3655], ["Bi", "2b", 0, 0.5, 0.5], ["Bi", "2d", 0.5, 0, 0.5]], "relaxed_in": "r²SCAN", "starting_structure": "a calculated one from the Alexandria database"}, "values": {"magnetic_order": "ferromagnetic", "kind_of_order_is_decided_in_this_method": false, "net_moment_μB_per_formula_unit": 0.45, "magnetisation_T": 0.022, "site_moments_μB": {"Y1": 0.03, "Y3": 0.03}, "spin_polarisation_at_fermi_level_percent": -15, "with_spin_orbit": {"net_spin_moment_μB_per_formula_unit": 0.38}, "without_it_on_the_same_k_points": {"net_spin_moment_μB_per_formula_unit": 0.4}}, "ground_state": {"method": "r²SCAN", "program": "dft", "energy_above_hull_meV_per_atom": 66}, "notes_on_the_results": {"notes": ["Its moments are too faint for the states to be ranked, so the kind of order isn't decided.", "The polarisation is averaged over about 0.1 eV, and is negative since it favours the minority spin.", "DFT often gives a metal weak moments that the real one lacks, so this one's may not be real."]}}